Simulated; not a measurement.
{"formula": "Cs3Bi2Br9", "space_group": "P-3m1", "property": "point defect", "of": {"defect": "Zr on Bi's site"}, "method": {"name": "HSE06 supercell at one k-point, with the atoms held where r²SCAN+rVV10 left them after a search in PBEsol, and corrected for its size", "program": "VASP 6.6.1, with our DFT code for the band gap and the permittivities, and pydefect 0.10.1 for the correction"}, "notes": ["Charges from +1 to −1 were calculated, in a supercell of 56 atoms whose images lie 9.8 Å apart. There, at one mean-value k-point, away from Γ, VASP relaxed 13 defect structures with PBEsol, and then, with r²SCAN+rVV10, the best at each charge that the defect held. A relaxation stops, often at its first step in the second functional, once it is predicted to gain under 4 meV more in the first or 8 meV in the second, and that gain is counted. One that runs out of steps may have up to 50 meV left. The size correction (after Kumagai and Oba) uses a static permittivity taken as 9.5 to 9.7 by axis. In our DFT code's perturbation theory with r²SCAN a polar vibration is too near zero in frequency to fix the permittivity, and that vibration is taken as real and very soft.", "Only the nearest neighbours are listed, so longer bonds may be left out.", "In such a compound of Bi, HSE06's gap may be too wide as well as too narrow, and the levels' depths err with it.", "The remaining notes are on the crystal's structure and ground state.", "Without spin–orbit coupling, the gap in r²SCAN+rVV10 of a compound of Pb, Bi or Po can be far wider than the real one, as it is in PbTe and Bi₂Te₃.", "With spin–orbit coupling a gap in r²SCAN+rVV10 is usually too narrow, so it needn't be nearer the real one than the gap without."], "caution": "Some of these results are doubtful; see the notes after them.", "structure": {"cell": {"a": 7.896, "c": 9.798}, "sites": [["Cs", "1a", 0, 0, 0], ["Cs", "2d", "1/3", "2/3", 0.336], ["Bi", "2d", "1/3", "2/3", 0.8068], ["Br", "3e", 0.5, 0, 0], ["Br", "6i", 0.1638, 0.8362, 0.6593]], "relaxed_in": "r²SCAN+rVV10", "starting_structure": "a measured one from the Crystallography Open Database"}, "values": {"host_band_gap_eV": 3.13, "stable_charges": [1, 0], "further_charges_may_be_stable": true, "transition_levels": [{"charges": "+1/0", "above_valence_band_eV": null, "below_conduction_band_eV": null}]}, "ground_state": {"method": "r²SCAN+rVV10", "program": "our DFT code", "energy_above_hull_meV_per_atom": 0, "magnetic_order": "none"}, "notes_on_the_results": {"notes": ["VASP then ran HSE06 on two of the defect's structures and on the perfect cell, with the atoms held. Those are the states that were stable in r²SCAN or might become so, with any other spin that lay lowest in PBEsol but that neither of the two could hold, and the hybrid hasn't tested any other charge. The valence-band top is the perfect cell's highest level, moved by r²SCAN's step from its k-point to the true top, and the gap of 3.1 eV is HSE06's by our DFT code. These values leave out spin–orbit coupling, which narrows the ground state's gap by 0.85 eV.", "As the Fermi level rises through the gap, the defect's charge goes from +1 to 0. (+1/0) isn't settled: at a charge of 0, the study in r²SCAN, with self-interaction taken out, traps its electron, and the hybrid binds it less than that study does, and by under 0.6 eV if at all, on a structure from that study. It isn't known whether the defect can turn negative.", "Counting from the valence-band top, the study from r²SCAN+rVV10's energies, in the same gap, has (+1/0) at 2.12 eV. That study's energy at a charge of 0 isn't plain r²SCAN's, whose self-interaction tends to spread a carrier. The trapped electron's energy is taken from its orbital, as calculated in the same structure without that carrier. Not all of that study's levels are settled.", "At a charge of +1, it has 6 Br at 2.57 to 2.72 Å, where Bi had 6 Br at 2.73 to 2.96 Å.", "With self-interaction taken out, the study in r²SCAN traps an electron 1.02 eV from the conduction-band bottom, at a charge of 0. Methods can differ by half an eV or more on such a carrier, even on one structure.", "Where Zr has a partly filled d or f shell, its levels are less sure, since its structures and spins come from semilocal functionals, and a hybrid too can misplace such a shell. At a charge of −1 the extra electrons spread widely from each of the search's usual starting structures that settled in PBEsol, whose conduction band lies too low. So four distorted starting structures were relaxed again at a k-point where that band lies 0.16 eV higher. None gave a settled structure with those electrons localised in the gap. A DX centre isn't ruled out.", "These further numbers aren't settled. A state at a charge of 0 isn't counted, since a carrier is bound less than in r²SCAN with its self-interaction taken out. If it is counted, then by HSE06's own states, at +1 and 0, (+1/0) lies 0.50 eV below the conduction-band bottom.", "No starting structure put a second electron into the first one's distortion, so a state with two may lie lower than any here, which would deepen its level or add one.", "Another form of this crystal is 4 meV per atom lower, so this one may be unstable to a distortion that this supercell can't hold."], "on_the_method": {"known_error": "Twenty donors' levels were 0.13 eV from measured ones on average, but the eight deeper than 0.1 eV were 0.3 off and the worst 1.2."}}, "run_times": {"this_property": ["Our DFT code, r²SCAN single point, 2 runs (14 atoms): 8 s (18 k-points) and 23 s (100 k-points) on 4 vCPUs (AMD EPYC).", "Our DFT code, r²SCAN single point with band energies (14 atoms, 18 k-points, bands at 45 k-points): 11 s on 16 vCPUs (AMD EPYC).", "Our DFT code, r²SCAN single point with band energies (14 atoms, 18 k-points, bands at 15 k-points): 18 s on 4 vCPUs (AMD EPYC).", "Our DFT code, HSE06 single point with band energies (14 atoms, 18 k-points, bands at 2 k-points): 85 s on 16 vCPUs (Intel Xeon).", "Our DFT code, r²SCAN single point with band energies (14 atoms, 36 k-points, bands at 4 k-points): 14 s on 4 vCPUs (Intel Xeon).", "Our DFT code, r²SCAN DFPT Γ-point phonons, permittivity and Born charges with their ground state (14 atoms, 36 k-points, further k-points of its own for the field's response): 56 s on 16 vCPUs (Intel Xeon).", "pydefect, finite-size charge corrections, 20 runs: 2 to 5 s each on 4 vCPUs (AMD EPYC), summing to 49 s.", "Its runs, timed or not, include those on the perfect crystal, and the semilocal search for the defect's structures."]}}